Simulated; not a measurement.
{"formula": "TlCo2S2", "space_group": "I4/mmm", "property": "plasma frequency and Fermi velocity", "method": {"name": "r²SCAN", "program": "The DFT code and BoltzTraP2 26.3.1", "known_error": "In our tests on 28 metals, its plasma frequencies missed the measured ones by 13% in the median and were mostly too high, most of all in the magnets Fe and FeSn, at 1.7 and 2.6 times the measured."}, "notes": ["BoltzTraP2 interpolated the bands from 300 irreducible k-points. The sums over the Fermi surface are at 300 K, without spin–orbit coupling. The plasma frequency is Drude's, unscreened. All electrons are taken to have one mean free path λ, which isn't calculated. Correlations that make electrons heavier are left out.", "These are the figures of the magnetic order that is given, and can change much with that order.", "The remaining notes are on the crystal's structure and ground state.", "r²SCAN can give a metal moments that are too large, or that the real one lacks, and can choose the wrong order.", "r²SCAN puts the magnetic metals Cr, Fe and Co too low in energy beside many of their compounds, so this crystal's energy above the hull may be too high."], "caution": "The crystal's structure or ground state is in some doubt; see the notes after the results.", "values": {"plasma_frequency_eV": 2.21, "rms_fermi_velocity_1e5_m_per_s": 3.05, "resistivity_times_mean_free_path_1e-16_ohm_m2": 33.1, "lowest_plasma_frequency_eV": 0.33, "highest_plasma_frequency_eV": 2.7, "resistivity_times_mean_free_path_along_best_axis_1e-16_ohm_m2": 22.3, "resistivity_times_mean_free_path_along_worst_axis_1e-16_ohm_m2": null}, "structure": {"cell": {"a": 3.656, "c": 14.092}, "sites": [["Tl", "2a", 0, 0, 0], ["Co", "4d", 0, 0.5, 0.25], ["S", "4e", 0, 0, 0.3514]], "relaxed_in": "r²SCAN", "starting_structure": "a measured one from the Crystallography Open Database"}, "ground_state": {"method": "r²SCAN", "program": "dft", "energy_above_hull_meV_per_atom": 54, "magnetic_order": "antiferromagnetic"}, "notes_on_the_results": {"notes": ["The plasma frequency is 2.70 eV in the ab plane and 0.33 along c, with a root mean square of 2.21. On their own k-mesh, these sums have 0.38 states per eV and atom at the Fermi level.", "The resistivity times λ is 22.3 × 10⁻¹⁶ Ω m² in the ab plane and 1300 along c, with a harmonic mean of 33.1. A product of over 999 isn't given as a value, since it is only rough, and the k-mesh's noise can make it far too low.", "The remaining notes are on the crystal's structure and ground state.", "Its cell's c ends 9% longer than in the measured structure from which it began, which is beyond the usual error."]}, "run_times": {"this_property": ["r²SCAN single point with band energies, 5 runs (10 atoms, 484 k-points, spin-polarised): from 10 s (bands at 56 k-points) to 27 s (bands at 320 k-points) on 16 vCPUs (AMD EPYC), summing to 97 s.", "BoltzTraP2, band interpolation and Boltzmann transport, 3 runs (10 atoms, 10 bands): from 4 s (56 irreducible k-points) to 4 s (300 irreducible k-points) on 4 vCPUs (AMD EPYC), summing to 12 s.", "Together these used 27 vCPU-minutes."]}}